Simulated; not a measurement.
{"formula": "Sr2Nb2O7", "space_group": "C2/m", "property": "relaxed structure and formation energy", "method": {"name": "r²SCAN", "program": "dft", "known_error": "On oxides and halides in our tests, it missed measured formation enthalpies by 0.07 eV per atom and volumes by 1% on average. Its competing phases and elements may have used any of our builds. Put on one zero, their energies agreed within 0.13 meV per atom in nine of ten, but about one magnetic run in fifty ended in another state."}, "notes": ["A learned potential took the relaxation's first steps, and DFT finished it. No distortion of lower symmetry was looked for, except any that an order of spins or orbitals brings, so the crystal may be unstable against one.", "The hull is built from a list of measured and predicted phases of these elements, in the same method. Most of those were relaxed by a learned potential and then loosely by DFT, which in a few left the potential's cell as it was.", "In our tests the cohesive energies of 22 transition metals missed by 0.4 eV per atom on average, and a compound carries its elements' errors in proportion.", "A label such as O1 counts that element's sites, in the structure's order.", "The formation energy is relative to fcc Sr (ferromagnetic in r²SCAN, unlike the real metal; the moments lower that metal by about 8 meV per Sr atom), bcc Nb and O₂ molecules.", "In a wide-gap oxide of Ti, V, Nb, Ta, Mo or W, the gap in r²SCAN is typically 0 to 15% below the measured edge of absorption, by our tests."], "structure": {"cell": {"a": 6.992, "b": 10.256, "c": 5.599, "beta": 102.14}, "sites": [["Sr", "4g", 0, 0.3119, 0], ["Nb", "4i", 0.2475, 0, 0.3981], ["O", "2c", 0, 0, 0.5], ["O", "4i", 0.4282, 0, 0.7006], ["O", "8j", 0.2292, 0.1498, 0.2164]], "relaxed_in": "r²SCAN", "before_relaxation": {"source": "a calculated one from the Alexandria database", "space_group": "C2/m", "cell": {"a": 7.169, "b": 10.321, "c": 5.635, "beta": 102.07}, "sites": [["Sr", "4g", 0, 0.3109, 0], ["Nb", "4i", 0.2441, 0, 0.3986], ["O", "2c", 0, 0, 0.5], ["O", "4i", 0.4241, 0, 0.7014], ["O", "8j", 0.2311, 0.1504, 0.2143]]}}, "values": {"formation_energy_eV_per_atom": -3.127, "energy_above_hull_meV_per_atom": 75, "cohesive_energy_eV_per_atom": 6.43, "band_gap_eV": 4.54, "gap_is_direct": false, "least_direct_gap_eV": 4.7, "density_g_per_cm3": 4.0, "volume_Å3_per_atom": 17.84, "magnetic_order": "none", "dimensions_of_bonding": 3, "is_polar": false, "nearest_neighbours_Å": {"Nb–O": 1.83, "Sr–O": 2.45}, "neighbours": {"Sr": "6 O (2 at 2.45, 2 at 2.48 and 2 at 2.54 Å)", "Nb": "5 O (4 at 1.83 to 1.93 and 1 at 2.44 Å) [distorted NbO₅ trigonal bipyramid]", "O1": "2 Nb at 1.93 Å (180° apart)", "O2": "2 Nb at 1.89 and 2.44 Å and 2 Sr at 2.54 Å", "O3": "1 Nb at 1.83 Å and 2 Sr at 2.45 and 2.48 Å"}, "shortest_distances_of_other_pairs_Å": {"Nb–Nb": 3.48, "Sr–Nb": 3.67, "Sr–Sr": 3.72}, "lowest_mixture_of_other_formulas": [{"formula": "Sr5Nb4O15", "space_group": "P-3c1", "share_of_atoms": 0.727, "formation_energy_eV_per_atom": -3.215, "structure_is_from": "the Materials Project"}, {"formula": "SrNb2O6", "space_group": "P2_1/c", "share_of_atoms": 0.273, "formation_energy_eV_per_atom": -3.131, "structure_is_from": "the Materials Project"}], "energy_above_that_mixture_meV_per_atom": 66}, "measured": ["Measured on Sr2Nb2O7 (layered perovskite, Cmc21): band gap 3.9 eV.", "Measured on Sr2Nb2O7 ((110) layered perovskite, Cmc21): band gap 4.1 eV.", "Measured on Sr2Nb2O7 (Cmc21): density 5.206 g/cm³ (from XRD lattice parameters).", "Measured on Sr2Nb2O7 (Cmc21): density 5.1 g/cm³ (X-ray density).", "Measured on Sr2Nb2O7 (Cmc21): optical gap 3.87 eV (at an unstated temperature, by diffuse reflectance, on a powder).", "Measured on Sr2Nb2O7 (Cmc21): volume 13.58 Å³/atom (diffraction)."], "notes_on_the_results": {"notes": ["Through its 6 O, Sr shares edges with 3 Sr and 2 Nb, and corners with 4 Nb. Through its 5 O, Nb shares edges with 2 Sr and 1 Nb, and corners with 4 Sr and 1 Nb (Nb–O–Nb 180°).", "The crystal lies 75 meV per atom above another structure of this formula, a measured one (COD 2106522) in space group Cmc2_1. That structure has a formation energy of −3.201 eV per atom and 13.9 Å³ per atom, and is listed with 22 atoms in its primitive cell. On its own mesh of k-points, that structure's gap is 3.2 eV in r²SCAN.", "No moments survive from a start with parallel spins.", "The band gap is indirect, from the zone-boundary point k = (0, 1, 0) to a point near k = (0.47, 0, 0.4). The least direct gap lies at a point near k = (0.53, 0, 0.16). Here k is in the reciprocal axes of the conventional cell."]}, "run_times": {"relaxation_and_ground_state": ["The learned potential PET-MAD, first guess at the structure, which DFT may not use (11 atoms): 12 s on 4 vCPUs (AMD EPYC).", "r²SCAN single point, 2 runs (11 atoms): 14 s (48 k-points, spin-polarised) and 14 s (216 k-points) on 4 vCPUs.", "r²SCAN relaxation (11 atoms, 48 k-points, 7 steps): 14 s on 4 vCPUs (AMD EPYC).", "r²SCAN single point with band energies, 2 runs (11 atoms, 48 k-points): 12 s (bands at 33 k-points) and 18 s (bands at 90 k-points) on 4 vCPUs (AMD EPYC).", "Together these used 5.6 vCPU-minutes."]}}